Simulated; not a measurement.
{"formula": "ZnSnSb2", "space_group": "I-42d", "property": "point defect", "of": {"defect": "interstitial Sb"}, "method": {"name": "HSE06 supercell at one k-point, with the atoms held where r²SCAN+rVV10 left them after a search in PBEsol, and corrected for its size", "program": "VASP 6.6.1, with our DFT code for the band gap and the permittivities, our DFT code for the step to the valence-band top, and pydefect 0.10.1 for the correction", "known_error": "This sort of defect wasn't checked systematically, but donors' levels deeper than 0.1 eV were 0.3 eV from measured ones on average, and anion vacancies' 0.5 eV. Any check of this hybrid's levels against measurement, here or in the notes, used r²SCAN's step from the supercell's highest filled level to the valence-band top. None was repeated with the hybrid's own step, which is used here. That step is calculated in our DFT code, and is taken to be the same in VASP."}, "notes": ["Each charge's spin was chosen in PBEsol, at a k-point that splits degenerate levels, so a higher one may be the true one. Only its likeliest places were calculated, so a lower one may have been missed. Only the nearest neighbours are listed, so longer bonds may be left out.", "The remaining notes are on the crystal's structure and ground state.", "With spin–orbit coupling a gap in r²SCAN+rVV10 is usually too narrow, so it needn't be nearer the real one than the gap without."], "caution": "Some of these results are doubtful; see the notes after them.", "values": {"host_band_gap_eV": 0.57, "stable_charges": [1, 0, -1], "transition_levels": [{"charges": "+1/0", "above_valence_band_eV": 0.08, "below_conduction_band_eV": 0.5}, {"charges": "0/-1", "above_valence_band_eV": 0.56, "below_conduction_band_eV": 0.02}]}, "structure": {"cell": {"a": 6.277, "c": 12.607}, "sites": [["Zn", "4a", 0, 0, 0], ["Sn", "4b", 0, 0, 0.5], ["Sb", "8d", 0.2234, 0.25, 0.125]], "relaxed_in": "r²SCAN+rVV10", "starting_structure": "a calculated one from the Materials Project"}, "ground_state": {"method": "r²SCAN+rVV10", "program": "our DFT code", "energy_above_hull_meV_per_atom": 0, "magnetic_order": "none"}, "notes_on_the_results": {"notes": ["Charges from +1 to −3 were calculated, in a supercell of 48 atoms whose images lie 11.8 Å apart. There, at one mean-value k-point, away from Γ, VASP relaxed 18 defect structures with PBEsol, and then, with r²SCAN+rVV10, the best at each charge that the defect held. A relaxation stops, often at its first step in the second functional, once it is predicted to gain under 4 meV more in the first or 8 meV in the second, and that gain is counted. One that runs out of steps may have up to 50 meV left. The size correction (after Kumagai and Oba) uses a static permittivity of 15.2 to 15.4 by axis, from our DFT code's perturbation theory with r²SCAN. That functional gives this crystal a direct gap of only 0.26 eV, so the permittivity is a rough one, from a coarse k-mesh that avoids the points of high symmetry.", "VASP then ran HSE06 on five of the defect's structures and on the perfect cell, with the atoms held. Those are the states that were stable in r²SCAN or might become so, and the hybrid hasn't tested any other charge. The valence-band top is the perfect cell's highest level, moved by HSE06's own step from its k-point to the true top, and the gap of 0.6 eV is HSE06's by our DFT code. Spin–orbit coupling is left out, and may narrow that gap by up to a few tenths of an eV. The step from the perfect cell's highest filled level to the valence-band top is 0.55 eV, by two HSE06 runs in our DFT code on r²SCAN+rVV10's structures: the perfect supercell at its one k-point, and the crystal's own cell on a k-mesh. Having only one k-point shifts that level, usually downwards through the exact exchange, and counting the step from it cancels that error.", "As the Fermi level rises through the gap, the defect's charge goes from +1 to 0, then −1. (+1/0) lies 0.08 eV above the valence-band top and 0.50 eV below the conduction-band bottom. (0/−1) lies 0.56 eV above the valence-band top and 0.02 eV below the conduction-band bottom.", "Counting from the valence-band top, the study from r²SCAN+rVV10's energies, in the same gap, has (+1/0) at 0.03 eV; (0/−1) at 0.46 eV. Not all of that study's levels are settled.", "At a charge of −1, it has 1 Zn at 2.60 Å, 2 Sb at 2.75 to 3.07 Å and 1 Sn at 2.79 Å, and one Sb atom has moved 1.5 Å away from it. At a charge of 0, with one unpaired electron and 44% of the atoms' spin on one Sb, it has 1 Sn at 2.74 Å, 3 Sb at 2.79 to 3.29 Å and 1 Zn at 2.90 Å, and one Sb atom has moved 1.1 Å away from it. At a charge of +1, it has 3 Sb at 2.75 to 3.25 Å, 1 Sn at 2.77 Å and 1 Zn at 2.86 Å, and one Sb atom has moved 1.0 Å away from it.", "The level (+1/0) lies so near the valence-band top that the charge +1 may not be stable. The level (0/−1) lies so near the conduction-band bottom that the charge −1 may not be stable.", "The remaining notes are on the crystal's structure and ground state.", "In r²SCAN+rVV10, a gap as narrow as this crystal's is often half the real one, or less."]}, "run_times": {"this_property": ["Our DFT code, r²SCAN single point, 2 runs (8 atoms): 7 s (36 k-points) and 10 s (147 k-points) on 4 vCPUs (AMD EPYC).", "Our DFT code, r²SCAN single point with band energies, 5 runs (8 atoms): from 10 s (75 k-points, bands at 4 k-points) to 23 s (5×5×5 k-mesh, bands at 61 k-points) on 4 vCPUs (AMD EPYC), summing to 68 s.", "Our DFT code, HSE06 single point with band energies, 2 runs (8 atoms, 75 k-points, bands at 3 k-points): 73 s to 1.9 min each on 16 vCPUs (AMD EPYC).", "Our DFT code, r²SCAN DFPT permittivity and Born charges with their ground state (8 atoms, 32 k-points): 4.1 min on 4 vCPUs (AMD EPYC).", "Our DFT code, r²SCAN DFPT Γ-point phonons with their ground state (8 atoms, 32 k-points): 21 min on 4 vCPUs (AMD EPYC).", "pydefect, finite-size charge corrections, 24 runs: 2 to 3 s each on 4 vCPUs, summing to 49 s.", "Our DFT code, HSE06 single point of the perfect supercell for the step to the valence-band top (48 atoms, 1 k-point): 29 s on 16 vCPUs (Intel Xeon).", "Our DFT code, HSE06 single point with band edges for the step to the valence-band top (8 atoms, 100 k-points): 35 s on 16 vCPUs (Intel Xeon).", "Its runs, timed or not, include those on the perfect crystal, and the semilocal search for the defect's structures."]}}